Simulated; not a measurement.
{"material": "amorphous Mg₀.₆Al₀.₄O₁.₂ on Si", "family": "amorphous insulators on silicon, germanium and other cubic channels", "design": {"channel": "Si", "host": "Mg", "guest": "Al", "share": 0.4, "nitrogen": 0}, "what": "one cell of amorphous Mg₀.₆Al₀.₄O₁.₂", "formula": "Al24Mg36O72", "method": "Quenched from the melt with the learned potential PET-MAD, which also gave the vibrations, and relaxed with its cell in r²SCAN (our DFT code). The gap with vibrations is from one snapshot, so its difference from the gap at rest is noisy. A gap is at Γ. It passes over one filled level for every 20 anions, and up to as many empty ones that are spread over fewer than ten atoms. The optical permittivity is from r²SCAN in VASP.", "check_against_measurements": {"summary": "This method failed its check, against internal photoemission from one group on 12 channels and photoemission from seven groups on silicon. Between channels, a change in the insulator's conduction edge over the channel's valence edge was 0.68 eV off (root mean square), where 0.5 was allowed and predicting no change gives 0.70. A change of insulator was 0.69 eV off for electrons, against 0.64, and 0.87 for holes, against 0.92. Without silica, both were about twice as far off as predicting no change. Against internal photoemission, the conduction edges of insulators other than silica lay 0.5 eV too low on silicon, on average, and 0.5 eV too high on germanium. Barriers for holes were 0.7 eV too high on average, and Al₂O₃'s and HfO₂'s on silicon 0.9 to 2.3 eV too high. Nine of the alloy channels weren't compared, SiGe among them. The channel's gap, which the barrier for electrons subtracts, is unchecked, as are the density, the permittivity and the bonds.", "properties": {}}, "caveats": ["By our own rule, a cell is partly crystallised if its cations' strongest Bragg peak is over half a perfect crystal's. Glassy ones have 0.15 to 0.4 of it, and some lie between.", "The hybrid's gaps of these glasses can miss those of real films by about 2 eV either way. Silica's is 9.9 eV against a measured 8.9 (Afanas'ev and Stesmans, 2000)."], "quench_ps": 14.7, "partly_crystallised": false, "density_g_cm3": 2.764, "optical_permittivity_zz": 2.668, "gap_ev": {"r2scan": 3.707, "hse06": 4.74, "dielectric_dependent_pbe0": 6.683, "dielectric_dependent_pbe0_with_vibrations": 6.444}, "cations": {"Al": {"anions_around": 4.125, "median_bond_angstrom": 1.77}, "Mg": {"anions_around": 4.444, "median_bond_angstrom": 2.018}}, "largest_force_left_ev_angstrom": 0.041, "structure_from_learned_potential": {"lattice_angstrom": [[11.69, 0.0, 0.0], [0.0, 11.69, 0.0], [0.0, 0.0, 11.69]], "sites_fractional": [["Mg", 0.6022, 0.7805, 0.7252], ["Al", 0.1261, 0.6663, 0.321], ["O", 0.4492, 0.8312, 0.7426], ["O", 0.2517, 0.422, 0.5004], ["O", 0.599, 0.2284, 0.8792], ["O", 0.5877, 0.4954, 0.4759], ["Mg", 0.7726, 0.0708, 0.331], ["Mg", 0.1211, 0.8632, 0.9956], ["Al", 0.4784, 0.1791, 0.9564], ["O", 0.3428, 0.2362, 0.909], ["O", 0.9212, 0.6366, 0.6499], ["Al", 0.9829, 0.2656, 0.3113], ["O", 0.8288, 0.4301, 0.5146], ["Mg", 0.8725, 0.6209, 0.163], ["O", 0.2419, 0.0102, 0.4448], ["O", 0.4315, 0.2768, 0.6061], ["Mg", 0.5454, 0.2022, 0.2431], ["O", 0.8606, 0.2065, 0.3648], ["Al", 0.566, 0.8974, 0.2762], ["O", 0.4689, 0.0205, 0.9774], ["O", 0.957, 0.2422, 0.6453], ["O", 0.9617, 0.5208, 0.0562], ["O", 0.0348, 0.0259, 0.4917], ["Al", 0.2368, 0.9771, 0.8024], ["O", 0.7467, 0.3879, 0.0393], ["O", 0.0945, 0.4885, 0.8687], ["O", 0.794, 0.5065, 0.2627], ["Mg", 0.8297, 0.2198, 0.5298], ["Mg", 0.4329, 0.8531, 0.9068], ["O", 0.8335, 0.7632, 0.8523], ["Mg", 0.8035, 0.914, 0.7689], ["Mg", 0.7982, 0.8064, 0.0322], ["Al", 0.8725, 0.0109, 0.9765], ["O", 0.658, 0.8584, 0.3892], ["O", 0.0583, 0.6039, 0.444], ["Al", 0.6853, 0.4009, 0.548], ["Mg", 0.0348, 0.3441, 0.7903], ["Al", 0.056, 0.5939, 0.5905], ["Mg", 0.3247, 0.9987, 0.0625], ["Mg", 0.7603, 0.2356, 0.9381], ["O", 0.3078, 0.0446, 0.2204], ["O", 0.5086, 0.5265, 0.1792], ["Mg", 0.3714, 0.4364, 0.6163], ["Al", 0.2587, 0.8854, 0.2438], ["O", 0.4489, 0.6973, 0.9696], ["Mg", 0.3251, 0.4132, 0.9173], ["Al", 0.7882, 0.7991, 0.3398], ["Al", 0.7876, 0.3715, 0.1914], ["O", 0.6194, 0.0421, 0.2413], ["Mg", 0.0092, 0.1139, 0.7427], ["O", 0.4933, 0.5179, 0.6994], ["Mg", 0.2791, 0.6919, 0.9751], ["O", 0.514, 0.0424, 0.5356], ["O", 0.2476, 0.5192, 0.0419], ["Al", 0.186, 0.4348, 0.3665], ["O", 0.9027, 0.0305, 0.8311], ["O", 0.2767, 0.3393, 0.2862], ["O", 0.9294, 0.323, 0.1841], ["O", 0.7323, 0.6458, 0.0333], ["O", 0.651, 0.9348, 0.7047], ["O", 0.2024, 0.2008, 0.5676], ["Mg", 0.4866, 0.9893, 0.6949], ["O", 0.5732, 0.8331, 0.143], ["Al", 0.9003, 0.9615, 0.4978], ["Mg", 0.2282, 0.2017, 0.2048], ["Mg", 0.9816, 0.2415, 0.0518], ["Al", 0.1007, 0.5516, 0.0072], ["Al", 0.5469, 0.6001, 0.5801], ["O", 0.0988, 0.6959, 0.9567], ["O", 0.8124, 0.7786, 0.1964], ["Mg", 0.0826, 0.3226, 0.5563], ["Al", 0.746, 0.6428, 0.8841], ["O", 0.0531, 0.4563, 0.657], ["O", 0.2031, 0.0298, 0.9454], ["O", 0.9592, 0.9036, 0.0422], ["O", 0.1477, 0.2337, 0.0619], ["O", 0.3438, 0.0604, 0.7394], ["Mg", 0.5702, 0.3732, 0.7856], ["Mg", 0.3164, 0.7317, 0.7108], ["O", 0.2744, 0.3973, 0.7484], ["O", 0.2602, 0.838, 0.8552], ["O", 0.1309, 0.211, 0.8115], ["Mg", 0.3172, 0.2728, 0.4525], ["Al", 0.475, 0.5891, 0.8527], ["Al", 0.1136, 0.0318, 0.3583], ["Mg", 0.6182, 0.4847, 0.3068], ["O", 0.3182, 0.5992, 0.8254], ["O", 0.268, 0.8418, 0.0956], ["O", 0.128, 0.9939, 0.6989], ["Mg", 0.5688, 0.3943, 0.0732], ["Mg", 0.9712, 0.8547, 0.2077], ["O", 0.8293, 0.6858, 0.4272], ["O", 0.6119, 0.6537, 0.8285], ["Al", 0.8686, 0.4469, 0.9653], ["O", 0.2319, 0.7706, 0.3433], ["Mg", 0.9758, 0.6672, 0.8272], ["O", 0.9166, 0.317, 0.9077], ["O", 0.0945, 0.1663, 0.3], ["Mg", 0.2961, 0.2259, 0.7165], ["Mg", 0.395, 0.0367, 0.3877], ["O", 0.6695, 0.6886, 0.6042], ["O", 0.8471, 0.5363, 0.846], ["O", 0.2157, 0.5531, 0.283], ["Mg", 0.8581, 0.4701, 0.6803], ["O", 0.7848, 0.0556, 0.5065], ["Mg", 0.9, 0.5267, 0.3988], ["O", 0.8503, 0.1398, 0.0445], ["Mg", 0.5642, 0.6726, 0.0908], ["Al", 0.1939, 0.5244, 0.7601], ["O", 0.7353, 0.9462, 0.9728], ["O", 0.4923, 0.4527, 0.9231], ["Mg", 0.6601, 0.9535, 0.5391], ["Mg", 0.334, 0.4859, 0.1872], ["O", 0.4523, 0.1957, 0.3852], ["O", 0.6595, 0.257, 0.5168], ["O", 0.4888, 0.241, 0.0924], ["O", 0.4194, 0.6769, 0.5537], ["O", 0.0186, 0.6922, 0.2244], ["O", 0.4247, 0.8824, 0.3281], ["O", 0.8549, 0.8591, 0.5986], ["O", 0.6509, 0.3313, 0.2392], ["Al", 0.8158, 0.7152, 0.5732], ["Al", 0.5258, 0.1938, 0.5206], ["O", 0.8806, 0.9227, 0.3508], ["Mg", 0.3712, 0.7571, 0.4234], ["Al", 0.2025, 0.1814, 0.9367], ["O", 0.1648, 0.6508, 0.6755], ["O", 0.1106, 0.9314, 0.2518], ["Al", 0.1682, 0.0547, 0.5684], ["O", 0.7027, 0.4081, 0.6967], ["Mg", 0.6107, 0.9815, 0.0698], ["O", 0.0459, 0.3772, 0.3928]]}, "structure_after_r2scan": {"lattice_angstrom": [[11.446, -0.156, -0.229], [-0.156, 11.938, 0.126], [-0.229, 0.126, 11.767]], "sites_fractional": [["Mg", 0.5691, 0.7679, 0.6876], ["Al", 0.1291, 0.6606, 0.3206], ["O", 0.4287, 0.8364, 0.7389], ["O", 0.2621, 0.4197, 0.4932], ["O", 0.5915, 0.2319, 0.8768], ["O", 0.5886, 0.4823, 0.4728], ["Mg", 0.7748, 0.0658, 0.3303], ["Mg", 0.1193, 0.8587, 0.9979], ["Al", 0.4756, 0.1786, 0.9576], ["O", 0.3396, 0.238, 0.9093], ["O", 0.9387, 0.6371, 0.6531], ["Al", 0.9846, 0.2598, 0.3089], ["O", 0.8294, 0.4444, 0.5221], ["Mg", 0.8742, 0.6225, 0.1582], ["O", 0.2479, 0.019, 0.4548], ["O", 0.4389, 0.2758, 0.6096], ["Mg", 0.544, 0.2041, 0.2435], ["O", 0.8614, 0.2011, 0.3643], ["Al", 0.5601, 0.9009, 0.2744], ["O", 0.4698, 0.0236, 0.9818], ["O", 0.9571, 0.2367, 0.6414], ["O", 0.9586, 0.5218, 0.051], ["O", 0.0377, 0.0269, 0.4931], ["Al", 0.2414, 0.9846, 0.8122], ["O", 0.7418, 0.3899, 0.0388], ["O", 0.0837, 0.4984, 0.8579], ["O", 0.7971, 0.5077, 0.2583], ["Mg", 0.8332, 0.2039, 0.5271], ["Mg", 0.4464, 0.8528, 0.9068], ["O", 0.8403, 0.7641, 0.8547], ["Mg", 0.801, 0.902, 0.7609], ["Mg", 0.8041, 0.8074, 0.03], ["Al", 0.8696, 0.0098, 0.9696], ["O", 0.6562, 0.8581, 0.3858], ["O", 0.0551, 0.5989, 0.4395], ["Al", 0.6896, 0.3885, 0.5449], ["Mg", 0.0171, 0.344, 0.778], ["Al", 0.0627, 0.586, 0.5853], ["Mg", 0.3261, 0.9949, 0.0689], ["Mg", 0.754, 0.2397, 0.9346], ["O", 0.3108, 0.0481, 0.2225], ["O", 0.5084, 0.5271, 0.1793], ["Mg", 0.3723, 0.4296, 0.6173], ["Al", 0.2618, 0.8808, 0.2539], ["O", 0.4497, 0.6996, 0.9738], ["Mg", 0.3251, 0.4119, 0.9218], ["Al", 0.7857, 0.7998, 0.3369], ["Al", 0.7886, 0.3752, 0.1895], ["O", 0.6169, 0.0434, 0.2419], ["Mg", 0.0075, 0.1116, 0.7427], ["O", 0.4885, 0.5233, 0.6949], ["Mg", 0.2807, 0.6926, 0.9901], ["O", 0.5114, 0.0447, 0.5355], ["O", 0.2461, 0.5133, 0.0414], ["Al", 0.1885, 0.4294, 0.3615], ["O", 0.8983, 0.023, 0.8251], ["O", 0.2774, 0.3388, 0.2829], ["O", 0.9271, 0.3185, 0.1818], ["O", 0.7283, 0.6521, 0.0294], ["O", 0.6442, 0.9145, 0.6899], ["O", 0.2041, 0.2038, 0.5734], ["Mg", 0.483, 0.9878, 0.6916], ["O", 0.5649, 0.8371, 0.1449], ["Al", 0.9033, 0.9568, 0.4971], ["Mg", 0.2303, 0.2003, 0.2038], ["Mg", 0.9777, 0.2471, 0.0472], ["Al", 0.0995, 0.5485, 0.9998], ["Al", 0.5698, 0.5826, 0.5801], ["O", 0.1007, 0.6939, 0.959], ["O", 0.81, 0.7767, 0.196], ["Mg", 0.0826, 0.3204, 0.5551], ["Al", 0.736, 0.6554, 0.8805], ["O", 0.0754, 0.4523, 0.6509], ["O", 0.2039, 0.0359, 0.9494], ["O", 0.9598, 0.9064, 0.044], ["O", 0.146, 0.2362, 0.0612], ["O", 0.3505, 0.0663, 0.7479], ["Mg", 0.5587, 0.3752, 0.7845], ["Mg", 0.2866, 0.7447, 0.7438], ["O", 0.2829, 0.3983, 0.7538], ["O", 0.2561, 0.847, 0.8713], ["O", 0.1208, 0.2172, 0.8159], ["Mg", 0.3179, 0.2712, 0.4535], ["Al", 0.4698, 0.5941, 0.8554], ["Al", 0.1176, 0.0323, 0.3631], ["Mg", 0.6197, 0.4805, 0.3061], ["O", 0.3123, 0.6016, 0.8331], ["O", 0.2646, 0.8415, 0.1071], ["O", 0.1308, 0.999, 0.7045], ["Mg", 0.5661, 0.3974, 0.0736], ["Mg", 0.974, 0.854, 0.2109], ["O", 0.8277, 0.6903, 0.4279], ["O", 0.5982, 0.673, 0.8223], ["Al", 0.8588, 0.4512, 0.9599], ["O", 0.2399, 0.7613, 0.3514], ["Mg", 0.9747, 0.6609, 0.8286], ["O", 0.9064, 0.3263, 0.9039], ["O", 0.0952, 0.1617, 0.2976], ["Mg", 0.2978, 0.228, 0.7249], ["Mg", 0.3963, 0.0418, 0.3861], ["O", 0.7054, 0.6493, 0.6275], ["O", 0.8272, 0.5437, 0.8455], ["O", 0.2131, 0.5491, 0.2802], ["Mg", 0.8152, 0.5114, 0.6802], ["O", 0.7858, 0.0456, 0.5036], ["Mg", 0.8927, 0.5343, 0.3997], ["O", 0.849, 0.1377, 0.0313], ["Mg", 0.567, 0.6763, 0.0969], ["Al", 0.1944, 0.5187, 0.7538], ["O", 0.7304, 0.9408, 0.9731], ["O", 0.4941, 0.4586, 0.9222], ["Mg", 0.6522, 0.9521, 0.5307], ["Mg", 0.3323, 0.4835, 0.1894], ["O", 0.4535, 0.1996, 0.3865], ["O", 0.6676, 0.248, 0.516], ["O", 0.4882, 0.2429, 0.0906], ["O", 0.4915, 0.7025, 0.5428], ["O", 0.0213, 0.6956, 0.2214], ["O", 0.4202, 0.8882, 0.3311], ["O", 0.8652, 0.8553, 0.5996], ["O", 0.6515, 0.3337, 0.2398], ["Al", 0.8315, 0.7148, 0.5735], ["Al", 0.527, 0.1932, 0.524], ["O", 0.8816, 0.9215, 0.3501], ["Mg", 0.3862, 0.7597, 0.4328], ["Al", 0.1975, 0.1837, 0.9396], ["O", 0.1804, 0.6453, 0.6619], ["O", 0.1153, 0.9268, 0.2677], ["Al", 0.1724, 0.0595, 0.5746], ["O", 0.6885, 0.4033, 0.6915], ["Mg", 0.6147, 0.9831, 0.0729], ["O", 0.0498, 0.3677, 0.3912]]}, "run_times": ["r²SCAN and HSE06 on the channel's crystal in our DFT code (8 atoms): 26 s on 16 vCPUs (Intel Xeon).", "melt, quench and vibrations of the glass with PET-MAD, 6 runs (132 atoms): 1,480 to 3,333 s each on 4 vCPUs (AMD EPYC, Intel Xeon).", "r²SCAN relaxation of the glass in our DFT code, 6 runs (132 atoms): 103 to 296 s each on 16 vCPUs (AMD EPYC).", "levels of the glass in our DFT code, once with HSE06 and twice with dielectric-dependent PBE0, 6 runs (132 atoms): 271 to 443 s each on 16 vCPUs (AMD EPYC).", "melt and quench of the insulator on the channel with PET-MAD, 10 runs (247 atoms): 664 to 3,543 s each on 16 vCPUs (AMD EPYC, Intel Xeon).", "r²SCAN relaxation of the stack in our DFT code, 10 runs (247 atoms): 98 to 469 s each on 16 vCPUs (AMD EPYC, Intel Xeon)."]}